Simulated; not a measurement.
{"formula": "CrZn2", "space_group": "C2/m", "property": "Bader charges", "method": {"name": "r²SCAN, with Bader's analysis of the density", "program": "our DFT code", "known_error": "In our tests on over 100 crystals, our DFT code's and VASP's mean charges of an element differed by 0.01 e in the median, and by about 0.3 e at most, in perchlorates, where our DFT code's match a calculation with all the electrons."}, "notes": ["Sites are numbered by element in the order of the structure's list, and are given only where an element's atoms differ by 0.05 e or more.", "A Bader charge is not an oxidation state: in a salt it's usually smaller, and in an alloy it also counts how the atoms share the space.", "Our own script averages the atoms' charges, and gives any maximum of the density on a bond between two like atoms of a non-metal or metalloid to those atoms.", "Electrons between the atoms, as in an electride, count as an atom's unless the density has a maximum there.", "The remaining notes are on the crystal's structure and ground state.", "r²SCAN puts the magnetic metals Cr, Fe and Co too low in energy beside many of their compounds, so one that has been made can seem unstable, most of all where that element is among its competing phases.", "r²SCAN can give a metal moments that are too large, or that the real one lacks, and can choose the wrong order.", "r²SCAN's large moments on Cr made several metals' volumes over 5% too large in our tests."], "caution": "The crystal's structure or ground state is in some doubt; see the notes after the results.", "values": {"mean_charges_e": {"Cr": 0.45, "Zn": -0.22}, "charges_of_unlike_sites_e": {"Zn1": -0.31, "Zn2": -0.14, "Zn3": -0.23}, "mean_basin_volumes_Å3": {"Cr": 13.0, "Zn": 14.8}}, "structure": {"cell": {"a": 8.706, "b": 3.748, "c": 5.481, "beta": 107.26}, "sites": [["Cr", "4i", 0.3306, 0, 0.1554], ["Zn", "2a", 0, 0, 0], ["Zn", "2c", 0, 0, 0.5], ["Zn", "4i", 0.3353, 0, 0.6632]], "relaxed_in": "r²SCAN", "starting_structure": "a calculated one from the Alexandria database"}, "ground_state": {"method": "r²SCAN", "program": "our DFT code", "energy_above_hull_meV_per_atom": 101, "magnetic_order": "antiferromagnetic"}, "notes_on_the_results": {"notes": ["The remaining notes are on the crystal's structure and ground state.", "The crystal lies 101 meV per atom above another structure of this formula, one built by analogy with a form of CrBe₂, in space group P6_3/mmc."]}, "run_times": {"this_property": ["Our DFT code, r²SCAN single point with Bader charges (12 atoms, 540 k-points, spin-polarised): 28 s on 16 vCPUs (AMD EPYC)."]}}